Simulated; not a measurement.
{"material": "amorphous WO₃", "defect": "As in place of W", "method": "These results are calculated by density functional theory, in the hybrid HSE06 unless a key names another functional. The film is modelled by 6 periodic cells, with no surface, which were chosen from 7 for a low energy and a wide gap. First the learned potential PET-MAD-S 1.6 quenched them from the melt at about 70 K/ps, with springs to keep hot anions from pairing. r²SCAN then aged each by keeping whichever of over 100 local disturbances lowered it, and r²SCAN+rVV10 relaxed it to zero stress. Plain r²SCAN then relaxed its atoms once more. Each site is a random W atom of a cell. The film only relaxes about the defect, and isn't melted or annealed with it, so an impurity that was there during growth may be bonded otherwise. Our plane-wave PAW DFT code relaxed each charge at fixed volume and spin, first in r²SCAN (500 eV) from distorted starts and from the neighbouring charges' structures, and then in HSE06 (450 eV) from the best of those, at Γ. Spin–orbit coupling and zero-point motion are left out. Charged cells have Kumagai and Oba's correction, and vertical levels that of Gake et al., both in our own code, with the film's dielectric constants from perturbation theory in r²SCAN, at Γ in one to three of its cells.", "known_error": "In our tests, mostly on vacancies, H and main-group guests in oxides and nitrides, a site's thermodynamic level in HSE06 moved by 0.05 eV in VASP at the same structures (root mean square), by 0.2 in a cell four times as large, and by 0.2 with 60% more starts, which moved a mean of six sites by 0.1. Most hardly moved, and a few by 1 eV or more. Those starts moved HSE06's vertical levels by 0.4 eV, and formation energies in both HSE06 and r²SCAN by 0.2, apart from two sites in Si₃N₄. Where we compared them, HSE06's gaps of such cells lay from about 1.5 eV under measured ones (SiO₂ and AlN) to about 1 over (Nb₂O₅), so whether a level near an edge is in a real film's gap isn't settled.", "check_against_measurements": "In HSE06, eleven vertical levels in amorphous oxides were 0.9 eV from measured absorption, photoemission and detrapping energies (root mean square), which misses our bar of 0.6, though an absorption also has the attraction that these leave out. The error in a change was 1.2 eV, against 2.1 for predicting none. HSE06's thermodynamic levels in two silicate glasses failed against redox potentials in melts: under 80% of pairs were in order, and changes were worse than predicting none. A melt compensates each charge and these cells don't, and the errors follow the defect's charge, by about 1 eV for each unit.", "definitions": "A level is the Fermi level at which two relaxed charges are equal in energy, whatever barrier lies between them. A vertical level keeps the atoms of its first charge, and has no attraction between electron and hole. Each method's edges are its own highest filled and lowest empty levels of the same cell with nothing added. They can be tail states, and they and the film's own traps can lie on the miscoordinated atoms that a fast quench leaves. U is the level at which a charge gains an electron less that at which it loses one. It is given only at sites where every carrier is on or beside the defect, and the spin on the As changes in both steps with no bond between anions made or broken, so its mean needn't be the difference of the mean levels. A carrier counts as spread if under about half of it lies in a sphere of 15 atoms' volume. So small a cell can't hold a shallow, hydrogen-like state. A state with no unpaired electron is spin-restricted. Each method has its own state of each charge, which is the lowest that it found, except that one with a spread carrier has to be 0.7 eV lower to count, and one with a carrier trapped elsewhere 0.5 eV. Charges that weren't tried can be lower, as the film itself can trap further carriers. A bond is any contact within 0.45 Å of the covalent radii's sum that no third atom bridges at over 80°. Formation energies have the Fermi level at the method's own valence edge, and exchange atoms with black As and bcc W. They leave out what the glass itself gained, where undoing the defect shows a gain. If the As held all the change, its formal valence would be the charge plus 6. An atom's spin or share is that in its Voronoi cell.", "charges_tried": ["0", "−1", "−2", "−3"], "site": "3 of 6", "place_angstrom": [6.96, 7.74, 6.19], "bonds_of_the_W_that_was_there_in_r2scan": "O at 1.79, O at 1.79, O at 1.83, O at 1.97, O at 2.07, O at 2.08 Å", "the_host_cells_atoms_by_number_of_bonds_in_r2scan": {"O": {"1": 17, "2": 60, "3": 4}, "W": {"5": 13, "6": 14}}, "structure_before_relaxing_made_from_the_r2scan_host": {"lattice_angstrom": [[13.076, 2.743, 0.456], [2.852, 10.944, 2.184], [0.395, 2.059, 14.539]], "positions_angstrom": {"O1": [8.55, 12.13, 15.22], "O2": [10.51, 5.98, 4.17], "O3": [5.85, 3.83, 6.12], "O4": [2.91, 10.72, 3.11], "O5": [12.76, 9.62, 3.88], "O6": [4.72, 9.64, 12.73], "O7": [7.08, 9.39, 11.33], "O8": [12.87, 6.83, 3.3], "O9": [10.05, 4.89, 6.62], "O10": [13.39, 7.77, 11.85], "O11": [3.62, 7.99, 7.64], "O12": [4.78, 4.95, 12.53], "O13": [14.14, 7.93, 5.31], "O14": [7.73, 2.81, 4.44], "O15": [4.32, 8.75, 2.22], "O16": [5.36, 11.27, 7.78], "O17": [4.28, 4.92, 7.91], "O18": [10.1, 7.51, 7.58], "O19": [7.68, 4.61, 8.01], "O20": [5.98, 8.4, 14.82], "O21": [10.49, 11.22, 4.57], "O22": [10.87, 10.92, 14.27], "O23": [13.02, 7.49, 15.55], "O24": [7.53, 10.27, 8.55], "O25": [6.2, 11.68, 1.29], "O26": [10.71, 8.49, 5.16], "O27": [15.04, 8.64, 7.47], "O28": [14.76, 5.8, 6.96], "O29": [2.77, 11.97, 0.78], "O30": [8.43, 6.86, 5.55], "O31": [8.42, 12.11, 6.99], "O32": [10.35, 10.4, 7.93], "O33": [9.4, 5.57, 13.91], "O34": [11.16, 7.65, 13.64], "O35": [6.84, 6.98, 10.2], "O36": [11.23, 9.99, 1.83], "O37": [4.05, 6.64, 10.38], "O38": [4.61, 10.13, 0.04], "O39": [5.66, 3.57, 2.86], "O40": [11.34, 9.56, 16.38], "O41": [10.44, 7.19, 16.1], "O42": [0.83, 9.67, 4.92], "O43": [7.0, 10.67, 13.68], "O44": [9.21, 9.17, 3.04], "O45": [5.45, 9.0, 9.21], "O46": [8.83, 9.38, 15.59], "O47": [13.3, 12.42, 14.07], "O48": [3.81, 6.3, 5.14], "O49": [15.44, 7.12, 3.03], "O50": [1.76, 12.27, 4.91], "O51": [2.87, 2.23, 1.25], "O52": [5.73, 6.54, 6.66], "O53": [5.84, 4.56, 9.98], "O54": [6.24, 2.3, 8.39], "O55": [7.56, 7.81, 7.87], "O56": [4.88, 6.03, 2.67], "O57": [3.48, 8.89, 4.68], "O58": [11.6, 9.11, 10.33], "O59": [13.94, 6.94, 9.09], "O60": [14.42, 9.64, 10.0], "O61": [1.92, 9.33, 0.82], "O62": [5.92, 7.24, 12.45], "O63": [7.08, 13.35, 13.02], "O64": [12.45, 8.51, 8.16], "O65": [5.74, 9.25, 6.57], "O66": [8.31, 8.07, 13.43], "O67": [9.14, 8.62, 9.79], "O68": [13.09, 9.58, 13.94], "O69": [2.41, 6.97, 3.1], "O70": [7.97, 9.53, 5.87], "O71": [7.37, 4.7, 1.19], "O72": [2.16, 5.14, 13.46], "O73": [14.06, 10.79, 16.21], "O74": [3.77, 3.1, 4.56], "O75": [3.19, 10.45, 9.34], "O76": [5.96, 7.81, 4.36], "O77": [6.43, 11.79, 5.38], "O78": [2.98, 10.42, 6.64], "O79": [14.33, 4.87, 4.31], "O80": [12.19, 6.49, 6.43], "O81": [4.96, 5.92, 14.9], "W82": [13.32, 8.36, 10.1], "W83": [6.05, 2.9, 4.58], "W84": [6.25, 8.97, 13.02], "W85": [6.11, 3.97, 8.11], "W86": [6.86, 12.35, 14.35], "W87": [5.43, 5.96, 11.06], "W88": [10.3, 6.44, 6.01], "W89": [4.3, 7.65, 3.67], "W90": [3.29, 2.5, -0.5], "W91": [7.25, 8.71, 9.65], "W92": [13.79, 7.16, 7.08], "W93": [2.29, 10.52, 4.94], "W94": [5.59, 4.89, 1.45], "W95": [12.93, 7.74, 13.76], "W96": [9.77, 10.81, 15.77], "W97": [3.7, 6.34, 6.94], "W98": [1.13, 5.73, 3.07], "W99": [10.63, 8.91, 8.68], "W100": [15.82, 5.36, 3.66], "W101": [10.87, 9.71, 3.89], "W102": [11.5, 5.9, 2.62], "W103": [9.32, 7.13, 14.56], "W104": [7.03, 10.77, 6.8], "W105": [12.69, 11.17, 15.01], "W106": [3.22, 10.26, 1.34], "W107": [4.17, 9.89, 8.09], "As108": [6.96, 7.74, 6.19]}}, "gap_in_hse06_ev": 3.6, "gap_in_r2scan_ev": 2.44, "levels": [{"charges": "0/−1", "above_valence_edge_in_hse06_ev": 1.07, "below_conduction_edge_in_hse06_ev": 2.53, "above_valence_edge_in_r2scan_ev": 0.32, "notes_on_hse06": ["Here the spin changes on the atoms beside the As, and hardly on the As itself."]}, {"charges": "−1/−2", "above_valence_edge_in_hse06_ev": 3.64, "below_conduction_edge_in_hse06_ev": -0.04, "above_valence_edge_in_r2scan_ev": 2.72, "notes_on_hse06": ["Here it lies above the conduction edge, so charge −2 is at best metastable."]}, {"charges": "−2/−3", "above_valence_edge_in_hse06_ev": 2.41, "below_conduction_edge_in_hse06_ev": 1.18, "above_valence_edge_in_r2scan_ev": 1.61}, {"charges": "−1/−3", "above_valence_edge_in_hse06_ev": 3.02, "below_conduction_edge_in_hse06_ev": 0.57, "above_valence_edge_in_r2scan_ev": 2.17}], "vertical_levels": [{"from_charge": "0", "to_charge": "−1", "above_valence_edge_in_hse06_ev": 2.85, "below_conduction_edge_in_hse06_ev": 0.75}, {"from_charge": "−2", "to_charge": "−1", "above_valence_edge_in_hse06_ev": 1.82, "below_conduction_edge_in_hse06_ev": 1.78}, {"from_charge": "−2", "to_charge": "−3", "above_valence_edge_in_hse06_ev": 4.06, "below_conduction_edge_in_hse06_ev": -0.46, "notes_on_hse06": ["Here it lies within the conduction band."]}, {"from_charge": "−3", "to_charge": "−2", "above_valence_edge_in_hse06_ev": 0.95, "below_conduction_edge_in_hse06_ev": 2.64}], "u_by_charge_in_hse06_ev": {"−2": -1.23}, "states_in_hse06": [{"charge": "0", "unpaired_electrons": 1, "carriers": "on or beside the defect", "lowest_of_the_charges_tried_at_fermi_levels": "below 1.07 eV", "formation_energy_in_r2scan_ev": 5.96, "bonds_of_the_added_As": "O at 1.76, O at 1.79, O at 1.80, O at 1.81, O at 1.83, O at 1.87 Å", "atoms_with_most_spin": [{"atom": "O52", "spin": 0.68, "from_the_added_atom_angstrom": 1.8, "bonds": "As at 1.79, W at 2.21 Å"}, {"atom": "O55", "spin": 0.24, "from_the_added_atom_angstrom": 1.8, "bonds": "As at 1.80, W at 1.95 Å"}], "other_minima": [{"uncorrected_energy_over_this_in_hse06_ev": 0.54, "unpaired_electrons": 1}], "unpaired_electrons_tried_in_either_method": [1], "starts": {"HSE06": 3, "r²SCAN": 11}, "largest_force_ev_per_angstrom": 0.034, "relaxed_positions_of_atoms_that_moved_over_0.15_angstrom": {"O1": [8.63, 12.15, 14.93], "O6": [4.72, 9.52, 12.61], "O9": [9.87, 5.3, 6.76], "O12": [4.92, 4.88, 12.59], "O17": [4.44, 4.99, 7.93], "O18": [10.0, 8.02, 7.34], "O19": [7.76, 4.06, 8.1], "O21": [10.59, 11.35, 4.37], "O22": [11.03, 10.9, 14.18], "O26": [10.63, 8.62, 4.91], "O28": [14.48, 5.77, 6.91], "O30": [8.24, 7.06, 5.45], "O32": [10.39, 10.7, 8.27], "O36": [11.34, 10.06, 1.67], "O37": [4.03, 6.47, 10.45], "O39": [5.74, 3.67, 2.94], "O44": [9.24, 9.42, 2.81], "O46": [8.92, 9.47, 15.48], "O47": [13.5, 12.38, 13.99], "O48": [3.96, 6.28, 5.22], "O52": [5.87, 6.59, 6.62], "O54": [5.92, 2.11, 8.46], "O55": [7.35, 7.72, 7.77], "O58": [11.5, 9.02, 10.41], "O59": [13.75, 6.95, 9.06], "O63": [6.92, 13.33, 12.96], "O64": [12.4, 8.7, 8.18], "O80": [12.02, 6.74, 6.41], "W85": [6.1, 3.76, 8.16], "W88": [10.04, 6.74, 5.93], "W91": [7.22, 8.59, 9.51], "W92": [13.63, 7.2, 7.07], "W96": [9.86, 10.9, 15.6], "W99": [10.61, 9.1, 8.7], "W101": [10.91, 9.84, 3.68], "W105": [12.84, 11.17, 14.94], "As108": [6.86, 7.97, 6.05]}}, {"charge": "−1", "unpaired_electrons": 0, "lowest_of_the_charges_tried_at_fermi_levels": "above 1.07 eV and below 3.02 eV", "formation_energy_in_r2scan_ev": 6.28, "correction_included_in_hse06_ev": 0.12, "bonds_of_the_added_As": "O at 1.73, O at 1.77, O at 1.80, O at 1.81, O at 1.89, O at 1.95 Å", "unpaired_electrons_tried_in_either_method": [0], "starts": {"HSE06": 1, "r²SCAN": 10}, "largest_force_ev_per_angstrom": 0.04, "relaxed_positions_of_atoms_that_moved_over_0.15_angstrom": {"O1": [8.64, 12.18, 14.93], "O3": [5.82, 3.67, 6.14], "O9": [9.99, 5.36, 6.88], "O18": [10.04, 8.09, 7.4], "O19": [7.74, 4.22, 8.02], "O21": [10.6, 11.36, 4.34], "O22": [10.97, 10.81, 14.2], "O26": [10.57, 8.64, 4.93], "O27": [15.16, 8.53, 7.46], "O28": [14.49, 5.8, 6.89], "O30": [8.23, 7.0, 5.59], "O31": [8.37, 12.05, 6.85], "O32": [10.46, 10.79, 8.29], "O36": [11.29, 10.02, 1.65], "O40": [11.26, 9.63, 16.5], "O44": [9.19, 9.46, 2.83], "O47": [13.43, 12.34, 13.96], "O54": [6.03, 2.16, 8.47], "O59": [13.78, 6.98, 9.07], "O63": [6.91, 13.35, 12.94], "O64": [12.46, 8.76, 8.22], "O70": [7.79, 9.45, 5.89], "O80": [12.05, 6.86, 6.42], "W85": [6.11, 3.82, 8.13], "W88": [10.07, 6.79, 6.0], "W91": [7.29, 8.66, 9.5], "W96": [9.8, 10.89, 15.63], "W99": [10.67, 9.19, 8.74], "W101": [10.88, 9.84, 3.68], "W102": [11.41, 5.96, 2.72], "As108": [6.82, 7.87, 6.2]}}, {"charge": "−2", "unpaired_electrons": 1, "carriers": "on or beside the defect", "formation_energy_in_r2scan_ev": 9.0, "correction_included_in_hse06_ev": 0.28, "bonds_of_the_added_As": "O at 1.71, O at 1.74, O at 1.85, O at 1.93 Å", "atoms_with_most_spin": [{"atom": "As108", "spin": 0.34}, {"atom": "O30", "spin": 0.14, "from_the_added_atom_angstrom": 1.8, "bonds": "As at 1.85, W at 1.85 Å"}, {"atom": "O65", "spin": 0.14, "from_the_added_atom_angstrom": 1.9, "bonds": "As at 1.93, W at 1.94, W at 2.34 Å"}], "other_minima": [{"uncorrected_energy_over_this_in_hse06_ev": -0.18, "unpaired_electrons": 1, "carriers": "some trapped elsewhere in the film"}], "unpaired_electrons_tried_in_either_method": [1], "starts": {"HSE06": 3, "r²SCAN": 12}, "largest_force_ev_per_angstrom": 0.03, "relaxed_positions_of_atoms_that_moved_over_0.15_angstrom": {"O2": [10.5, 5.82, 4.32], "O4": [2.54, 10.58, 2.99], "O6": [4.75, 9.46, 12.69], "O9": [10.19, 5.02, 6.92], "O14": [7.74, 2.89, 4.63], "O15": [4.09, 8.73, 2.06], "O17": [4.34, 5.05, 7.98], "O18": [10.16, 7.72, 7.58], "O19": [7.68, 4.34, 8.1], "O22": [10.76, 10.71, 14.36], "O26": [10.61, 8.41, 5.07], "O30": [8.42, 6.7, 5.75], "O32": [10.44, 10.55, 8.1], "O37": [4.11, 6.7, 10.52], "O39": [5.79, 3.75, 2.96], "O40": [11.1, 9.51, 16.63], "O42": [0.77, 9.63, 5.1], "O44": [9.07, 9.34, 3.05], "O46": [8.62, 9.46, 15.78], "O47": [13.14, 12.36, 14.03], "O54": [5.96, 2.25, 8.45], "O56": [4.69, 6.02, 2.54], "O61": [1.78, 9.41, 0.56], "O62": [6.1, 7.15, 12.55], "O64": [12.51, 8.63, 8.24], "O69": [2.27, 6.93, 3.02], "O70": [8.24, 9.69, 6.0], "O73": [13.93, 10.72, 16.16], "O76": [5.9, 7.91, 3.98], "O80": [12.21, 6.64, 6.48], "W96": [9.62, 10.83, 15.83], "W97": [3.84, 6.4, 6.87], "W99": [10.68, 9.03, 8.76], "W102": [11.39, 5.86, 2.73], "W106": [3.08, 10.19, 1.28]}}, {"charge": "−3", "unpaired_electrons": 0, "carriers": "on or beside the defect", "lowest_of_the_charges_tried_at_fermi_levels": "above 3.02 eV", "formation_energy_in_r2scan_ev": 10.61, "correction_included_in_hse06_ev": 0.57, "bonds_of_the_added_As": "O at 1.78, O at 1.78, O at 1.82 Å", "unpaired_electrons_tried_in_either_method": [0, 2], "starts": {"HSE06": 1, "r²SCAN": 20}, "largest_force_ev_per_angstrom": 0.036, "relaxed_positions_of_atoms_that_moved_over_0.15_angstrom": {"O2": [10.58, 5.7, 4.41], "O4": [2.46, 10.57, 2.93], "O5": [12.62, 9.39, 3.89], "O6": [4.78, 9.44, 12.62], "O8": [12.8, 6.7, 3.32], "O9": [10.54, 4.72, 6.98], "O15": [3.9, 8.67, 1.94], "O16": [5.2, 11.43, 7.99], "O18": [10.29, 7.42, 7.76], "O19": [7.7, 4.28, 8.11], "O21": [10.57, 11.02, 4.7], "O22": [10.73, 10.64, 14.46], "O26": [10.56, 8.26, 5.19], "O27": [15.2, 8.72, 7.28], "O28": [14.88, 5.87, 7.09], "O30": [8.57, 6.28, 6.09], "O36": [11.07, 9.85, 1.88], "O37": [4.11, 6.75, 10.48], "O40": [11.03, 9.48, 16.79], "O42": [0.79, 9.55, 5.07], "O44": [9.03, 9.28, 3.13], "O46": [8.59, 9.41, 15.84], "O47": [13.04, 12.42, 14.11], "O48": [4.15, 6.53, 5.09], "O49": [15.32, 7.04, 2.91], "O52": [5.91, 6.29, 7.0], "O54": [5.85, 2.32, 8.39], "O56": [4.69, 6.01, 2.52], "O57": [3.51, 9.01, 4.49], "O59": [14.16, 7.12, 9.17], "O60": [14.48, 9.81, 10.1], "O61": [1.7, 9.52, 0.43], "O62": [6.14, 7.14, 12.51], "O64": [12.58, 8.57, 8.25], "O65": [5.74, 9.44, 6.58], "O66": [8.45, 8.15, 13.49], "O69": [2.26, 6.91, 3.13], "O70": [8.24, 9.73, 5.9], "O71": [7.37, 4.58, 1.08], "O74": [3.74, 3.2, 4.44], "O76": [5.93, 8.11, 3.61], "O80": [12.34, 6.57, 6.54], "W82": [13.42, 8.51, 10.14], "W84": [6.35, 8.93, 12.92], "W88": [10.39, 6.23, 6.26], "W89": [4.3, 7.69, 3.48], "W91": [7.26, 8.75, 9.47], "W92": [13.92, 7.24, 7.16], "W96": [9.58, 10.79, 15.91], "W97": [3.91, 6.39, 6.9], "W101": [10.76, 9.51, 3.97], "W102": [11.38, 5.82, 2.77], "W104": [7.06, 10.65, 6.7], "W106": [3.0, 10.22, 1.22], "As108": [7.12, 7.37, 6.27]}}]}